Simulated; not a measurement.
{"series": "SiCl3OCH(CH3)2* → CH3CH(CH3)O* + SiCl3*, on the clean faces of conductors", "what_changes": "the face", "about": "These values are gathered from the members' own records, and the series may have further members that aren't given here. A pair of members is compared in the methods that have both. The methods disagree on it if two put it in opposite orders, each by more than any stated margin, and it's otherwise too close to tell if one is within that margin. Signs are counted likewise. A percentage is null where the mean size is within the margin. Agreement between methods doesn't show that they're right.", "quantities": [{"quantity": "the reaction's energy, in eV", "methods_and_checks": ["Plane-wave PAW DFT. rev-vdW-DF2 made the structures and vibrations, from starts that learned potentials proposed, and r²SCAN+rVV10, optB88-vdW and RPBE are single points on those structures. optB88-vdW is close kin to rev-vdW-DF2, so their agreement shows little, and RPBE has no dispersion, so it binds large fragments too weakly. A star marks what is adsorbed. Each fragment is alone in its cell on a clean face, where a film that grows is crowded and rough. Energies are electronic, with no zero-point energy unless they say so. Against 9 binding energies of H, O and small molecules on Ru, Rh and Ir, derived from measurements, the mean absolute error was 0.33 eV (29% of the mean size) in rev-vdW-DF2, 0.49 (43%) in r²SCAN+rVV10, 0.33 (29%) in optB88-vdW and 0.29 (25%) in RPBE. In rev-vdW-DF2, all of them were too strong. RPBE's error is mostly that of NH₃ and two alkanes, which it binds too weakly or not at all. In rev-vdW-DF2, 7 differences between them of over 0.2 eV (0.61 on average) were 25% off, and 100% had the right sign. So rev-vdW-DF2 missed our pass mark (0.2 eV and 25%, with differences under 50% off and 85% right in sign). Trends between faces are barely tested. No measured case had a halogen, a precursor or a large ligand, or was on Mo or a compound."], "members": [{"member": "C49-TiSi₂(021)", "note": "SiCl3OCH(CH3)2* is taken as it lands from the gas, with no full bond from its Si to the slab. A form with one may be much lower, and may be the one in which it lands on another face.", "rev-vdW-DF2": -0.96, "r²SCAN+rVV10": -1.06, "optB88-vdW": -0.9, "RPBE": -0.34}, {"member": "C54-TiSi₂(111)", "note": "SiCl3OCH(CH3)2* is taken as it lands from the gas, with no full bond from its Si to the slab. A form with one may be much lower, and may be the one in which it lands on another face.", "rev-vdW-DF2": -0.43, "r²SCAN+rVV10": -0.29, "optB88-vdW": -0.31, "RPBE": 0.11}, {"member": "C54-TiSi₂(131)", "note": "SiCl3OCH(CH3)2* is taken as it lands from the gas, with no full bond from its Si to the slab. A form with one may be much lower, and may be the one in which it lands on another face.", "rev-vdW-DF2": -1.85, "r²SCAN+rVV10": -1.62, "optB88-vdW": -1.77, "RPBE": -1.91}, {"member": "Ti₅Si₃(0001)", "note": "SiCl3OCH(CH3)2* has no spin in r²SCAN+rVV10, which would make the slab a stronger magnet. Its energy includes rev-vdW-DF2's change with spin less the clean slab's, of -0.01 eV. SiCl3OCH(CH3)2* had the program's warning on its electronic state: unconfirmed state. CH3CH(CH3)O* has no spin in r²SCAN+rVV10, which would make the slab a stronger magnet. Its energy includes rev-vdW-DF2's change with spin less the clean slab's, of -0.03 eV. CH3CH(CH3)O* had the program's warning on its electronic state: unconfirmed state. SiCl3* has no spin in r²SCAN+rVV10, which would make the slab a stronger magnet. Its energy includes rev-vdW-DF2's change with spin less the clean slab's, of -0.01 eV. SiCl3* had the program's warning on its electronic state: unconfirmed state.", "rev-vdW-DF2": -2.02, "r²SCAN+rVV10": -2.16, "optB88-vdW": -1.92, "RPBE": -1.67}], "agreement": {"margin": 0.05, "all methods but RPBE": {"on_each_member's_sign": {"agree": 4, "disagree": 0}, "on_each_pair's_order": {"agree": 6, "disagree": 0}}, "all methods": {"on_each_member's_sign": {"agree": 3, "disagree": 1}, "on_each_pair's_order": {"agree": 5, "disagree": 1}}, "r²SCAN+rVV10 against rev-vdW-DF2": {"on_each_member's_sign": {"agree": 4, "disagree": 0}, "on_each_pair's_order": {"agree": 6, "disagree": 0}, "mean_difference": 0.0325, "mean_absolute_difference_as_percent_of_the_mean_size": 11.6, "mean_absolute_difference_in_changes_between_members_as_percent_of_their_mean_size": 23.9}, "optB88-vdW against rev-vdW-DF2": {"on_each_member's_sign": {"agree": 4, "disagree": 0}, "on_each_pair's_order": {"agree": 6, "disagree": 0}, "mean_difference": 0.09, "mean_absolute_difference_as_percent_of_the_mean_size": 6.8, "mean_absolute_difference_in_changes_between_members_as_percent_of_their_mean_size": 3.5}, "RPBE against rev-vdW-DF2": {"on_each_member's_sign": {"agree": 3, "disagree": 1}, "on_each_pair's_order": {"agree": 5, "disagree": 1}, "mean_difference": 0.363, "mean_absolute_difference_as_percent_of_the_mean_size": 29.8, "mean_absolute_difference_in_changes_between_members_as_percent_of_their_mean_size": 39.4}}}, {"quantity": "the barrier, as the rise from the reactants to the highest of them, the top and the products, in eV", "methods_and_checks": ["Plane-wave PAW DFT. rev-vdW-DF2 made the structures and vibrations, from starts that learned potentials proposed, and r²SCAN+rVV10, optB88-vdW and RPBE are single points on those structures. optB88-vdW is close kin to rev-vdW-DF2, so their agreement shows little, and RPBE has no dispersion, so it binds large fragments too weakly. A star marks what is adsorbed. Each fragment is alone in its cell on a clean face, where a film that grows is crowded and rough. Energies are electronic, with no zero-point energy unless they say so. Against 15 barriers of small molecules on Ru, Rh, Ir and NiAl, derived from measurements (three are those of functionals that match molecular beams, one of them RPBE), the mean absolute error was 0.41 eV (46% of the mean size) in rev-vdW-DF2, 0.50 (55%) in r²SCAN+rVV10, 0.35 (39%) in optB88-vdW and 0.16 (18%) in RPBE. On average rev-vdW-DF2 put the 7 from the gas 0.56 eV (77%) too low, the 5 splittings on the surface 0.29 eV (31%) too low and the 3 recombinations 0.28 eV (22%) too high. In rev-vdW-DF2, 29 differences between them of over 0.2 eV (0.87 on average) were 58% off, and 86% had the right sign. So rev-vdW-DF2 missed our pass mark (0.2 eV and 25%, with differences under 50% off and 85% right in sign). RPBE met it. Trends between faces are barely tested. No measured case had a halogen, a precursor or a large ligand, or was on Mo or a silicide."], "members": [{"member": "C49-TiSi₂(021)", "note": "SiCl3OCH(CH3)2* is taken as it lands from the gas, with no full bond from its Si to the slab. A form with one may be much lower, and may be the one in which it lands on another face. ", "rev-vdW-DF2": 1.35, "r²SCAN+rVV10": 1.5, "optB88-vdW": 1.41, "RPBE": 1.84}, {"member": "C54-TiSi₂(111)", "note": "On the lowest proposed path DFT couldn't converge this step's saddle, so the barrier is only an estimate, which may be too high or too low. SiCl3OCH(CH3)2* is taken as it lands from the gas, with no full bond from its Si to the slab. A form with one may be much lower, and may be the one in which it lands on another face.", "rev-vdW-DF2": 1.19, "r²SCAN+rVV10": 1.46, "optB88-vdW": 1.23, "RPBE": 1.94}, {"member": "C54-TiSi₂(131)", "note": "On the lowest proposed path DFT couldn't converge this step's saddle, so the barrier is only an estimate, which may be too high or too low. Further bonds part past its top. SiCl3OCH(CH3)2* is taken as it lands from the gas, with no full bond from its Si to the slab. A form with one may be much lower, and may be the one in which it lands on another face. ", "r²SCAN+rVV10": 0.95, "optB88-vdW": 0.9, "RPBE": 0.92}, {"member": "Ti₅Si₃(0001)", "note": "On the lowest proposed path DFT couldn't converge this step's saddle, so the barrier is only an estimate, which may be too high or too low. SiCl3OCH(CH3)2* has no spin in r²SCAN+rVV10, which would make the slab a stronger magnet. Its energy includes rev-vdW-DF2's change with spin less the clean slab's, of -0.01 eV. SiCl3OCH(CH3)2* had the program's warning on its electronic state: unconfirmed state. CH3CH(CH3)O* has no spin in r²SCAN+rVV10, which would make the slab a stronger magnet. Its energy includes rev-vdW-DF2's change with spin less the clean slab's, of -0.03 eV. CH3CH(CH3)O* had the program's warning on its electronic state: unconfirmed state. SiCl3* has no spin in r²SCAN+rVV10, which would make the slab a stronger magnet. Its energy includes rev-vdW-DF2's change with spin less the clean slab's, of -0.01 eV. SiCl3* had the program's warning on its electronic state: unconfirmed state. The top has no spin in r²SCAN+rVV10, which would make the slab a stronger magnet. Its energy includes rev-vdW-DF2's change with spin less the clean slab's, of -0.01 eV. The top had the program's warning on its electronic state: unconfirmed state.", "rev-vdW-DF2": 0.93, "r²SCAN+rVV10": 1.08, "optB88-vdW": 0.95}]}]}